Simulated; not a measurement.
{"formula": "MgMnSi4O10", "space_group": "P4/ncc", "property": "phonon spectrum", "method": {"name": "harmonic phonons by finite displacements in r²SCAN+U", "program": "Our DFT code for the forces and phonopy 4.13 for the interpolation, with our own scripts for the force constants and sums", "known_error": "In our tests of r²SCAN, 11 of 136 crystals with a measured structure had an imaginary mode, and in 7 crystals whose lowest mode was at 20i to 73i cm⁻¹, VASP's lay within 9 cm⁻¹ of it."}, "notes": ["The force constants are from frozen waves at 6 distinct wavevectors, on a superlattice that is at least 14 Å across.", "The LO–TO splitting is from Born charges and ε∞ found by perturbation theory in our DFT code with PBEsol+U, on the crystal as relaxed in PBEsol+U, with a U of 3.9 eV on Mn, so the longitudinal modes and the highest frequency are less sure than the rest.", "The zone's boundary is listed only where a wave doubles the cell.", "The dispersion's lines are in the reciprocal axes of the conventional cell, and run from Γ up to the wave that doubles the primitive cell. A point with * is interpolated, which is least sure for the lowest branches, and can make a real mode imaginary. At ζ = 0 the longitudinal modes have their shift for that direction. Only the lowest and the highest modes are listed, and … stands for the rest.", "A negative frequency is an imaginary one.", "The remaining notes are on the crystal's structure and ground state.", "In our tests on oxides of divalent Mn or Ni, the gap in r²SCAN with a U was mostly too narrow, by up to 1.8 eV.", "r²SCAN+U can choose the wrong magnetic order, or give one to a crystal that really has none."], "caution": "Some of these results are doubtful; see the notes after them.", "structure": {"origin_choice": 2, "cell": {"a": 7.298, "c": 14.723}, "sites": [["Mg", "4b", 0.75, 0.25, 0], ["Mn", "4c", 0.25, 0.25, 0.0575], ["Si", "16g", 0.0117, 0.5935, 0.1446], ["O", "8f", 0.5618, 0.4382, 0.25], ["O", "16g", 0.0051, 0.1879, 0.8749], ["O", "16g", 0.0249, 0.6642, 0.4254]], "relaxed_in": "r²SCAN+U (U = 1.7 eV on Mn)", "starting_structure": "a calculated one from the Materials Project"}, "values": {"has_imaginary_modes": true, "most_imaginary_frequency_cm-1": -89, "most_imaginary_at": "Z", "highest_frequency_cm-1": 1294, "optical_frequencies_at_gamma_cm-1": [-80, -76, -68, -48, 22, 22, 39, 39, 39, 39, 63, 73, 81, 96, 96, 96, 98, 100, 102, 102, 102, 102, 116, 116, 125, 127, 135, 135, 141, 159, 167, 194, 194, 194, 194, 198, 198, 203, 210, 210, 210, 211, 218, 242, 242, 251, 253, 253, 258, 261, 261, 264, 269, 275, 277, 280, 280, 288, 288, 293, 293, 297, 297, 306, 309, 309, 309, 317, 317, 328, 328, 332, 336, 336, 336, 346, 346, 349, 356, 361, 367, 367, 367, 369, 370, 385, 393, 394, 394, 394, 394, 401, 401, 404, 404, 404, 406, 406, 406, 424, 429, 431, 431, 436, 439, 440, 444, 444, 451, 451, 451, 471, 471, 475, 475, 477, 477, 481, 493, 493, 498, 499, 502, 535, 535, 545, 550, 573, 573, 574, 574, 579, 617, 647, 653, 662, 662, 667, 667, 759, 759, 761, 761, 769, 769, 780, 780, 780, 797, 946, 958, 972, 984, 984, 984, 989, 989, 999, 999, 1002, 1002, 1021, 1024, 1037, 1049, 1067, 1068, 1072, 1081, 1083, 1083, 1083, 1083, 1088, 1088, 1136, 1136, 1142, 1142, 1152, 1154, 1165, 1168, 1176, 1176, 1187, 1187, 1198, 1293], "frequencies_at_zone_boundary_cm-1": {"Z": [-89, -89, -52, -52, -32, -32, -32, -32, 47, 47, 47, 47, 76, 76, 88, 88, 98, 98, 101, 101, 101, 101, 104, 104, 104, 104, 120, 120, 127, 127, 127, 127, 163, 163, 193, 193, 193, 193, 204, 204, 206, 206, 206, 206, 236, 236, 245, 245, 248, 248, 248, 248, 266, 266, 268, 268, 268, 268, 283, 283, 291, 291, 291, 291, 299, 299, 303, 303, 311, 311, 311, 311, 330, 330, 330, 330, 344, 344, 352, 352, 359, 359, 361, 361, 361, 361, 388, 388, 388, 388, 394, 394, 394, 394, 397, 397, 405, 405, 405, 405, 406, 406, 424, 424, 433, 433, 438, 438, 447, 447, 447, 447, 448, 448, 472, 472, 472, 472, 487, 487, 487, 487, 489, 489, 501, 501, 539, 539, 549, 549, 573, 573, 573, 573, 623, 623, 650, 650, 664, 664, 664, 664, 760, 760, 760, 760, 769, 769, 780, 780, 789, 789, 951, 951, 980, 980, 986, 986, 986, 986, 1001, 1001, 1001, 1001, 1028, 1028, 1048, 1048, 1068, 1068, 1078, 1078, 1083, 1083, 1083, 1083, 1088, 1088, 1139, 1139, 1139, 1139, 1153, 1153, 1166, 1166, 1182, 1182, 1182, 1182, 1293, 1293], "R": [-66, -66, -66, -66, 68, 68, 68, 68, 74, 74, 74, 74, 92, 92, 92, 92, 108, 108, 108, 108, 119, 119, 119, 119, 135, 135, 135, 135, 148, 148, 148, 148, 149, 149, 149, 149, 186, 186, 186, 186, 218, 218, 218, 218, 233, 233, 233, 233, 241, 241, 241, 241, 253, 253, 253, 253, 266, 266, 266, 266, 278, 278, 278, 278, 302, 302, 302, 302, 312, 312, 312, 312, 314, 314, 314, 314, 341, 341, 341, 341, 360, 360, 360, 360, 370, 370, 370, 370, 388, 388, 388, 388, 399, 399, 399, 399, 408, 408, 408, 408, 432, 432, 432, 432, 440, 440, 440, 440, 460, 460, 460, 460, 470, 470, 470, 470, 472, 472, 472, 472, 487, 487, 487, 487, 522, 522, 522, 522, 545, 545, 545, 545, 604, 604, 604, 604, 662, 662, 662, 662, 726, 726, 726, 726, 765, 765, 765, 765, 772, 772, 772, 772, 967, 967, 967, 967, 989, 989, 989, 989, 1008, 1008, 1008, 1008, 1025, 1025, 1025, 1025, 1067, 1067, 1067, 1067, 1086, 1086, 1086, 1086, 1135, 1135, 1135, 1135, 1155, 1155, 1155, 1155, 1174, 1174, 1174, 1174, 1221, 1221, 1221, 1221], "X": [-59, -59, -59, -59, 58, 58, 58, 58, 72, 72, 78, 78, 90, 90, 96, 96, 104, 104, 111, 111, 112, 112, 127, 127, 129, 129, 133, 133, 142, 142, 145, 145, 149, 149, 171, 171, 181, 181, 193, 193, 211, 211, 224, 224, 228, 228, 234, 234, 239, 239, 242, 242, 247, 247, 258, 258, 266, 266, 270, 270, 275, 275, 279, 279, 297, 297, 300, 300, 307, 307, 316, 316, 317, 317, 322, 322, 337, 337, 351, 351, 356, 356, 358, 358, 366, 366, 376, 376, 386, 386, 387, 387, 395, 395, 399, 399, 409, 409, 410, 410, 431, 431, 434, 434, 435, 435, 445, 445, 459, 459, 463, 463, 469, 469, 469, 469, 471, 471, 476, 476, 485, 485, 489, 489, 520, 520, 522, 522, 542, 542, 549, 549, 603, 603, 605, 605, 652, 652, 669, 669, 726, 726, 726, 726, 763, 763, 767, 767, 771, 771, 774, 774, 963, 963, 973, 973, 984, 984, 992, 992, 1002, 1002, 1013, 1013, 1024, 1024, 1025, 1025, 1067, 1067, 1067, 1067, 1085, 1085, 1086, 1086, 1130, 1130, 1139, 1139, 1154, 1154, 1166, 1166, 1171, 1171, 1178, 1178, 1198, 1198, 1233, 1233], "M": [-30, -30, 18, 18, 36, 36, 78, 78, 80, 80, 88, 88, 90, 90, 94, 94, 108, 108, 111, 111, 124, 124, 132, 132, 135, 135, 140, 140, 160, 160, 165, 165, 166, 166, 184, 184, 186, 186, 191, 191, 206, 206, 218, 218, 223, 223, 224, 224, 233, 233, 239, 239, 239, 239, 247, 247, 256, 256, 261, 261, 272, 272, 277, 277, 286, 286, 299, 299, 301, 301, 306, 306, 309, 309, 317, 317, 317, 317, 331, 331, 372, 372, 377, 377, 380, 380, 383, 383, 385, 385, 389, 389, 393, 393, 395, 395, 407, 407, 422, 422, 427, 427, 429, 429, 448, 448, 460, 460, 461, 461, 462, 462, 464, 464, 464, 464, 472, 472, 486, 486, 488, 488, 496, 496, 500, 500, 510, 510, 537, 537, 544, 544, 612, 612, 620, 620, 671, 671, 690, 690, 718, 718, 721, 721, 758, 758, 758, 758, 761, 761, 764, 764, 973, 973, 981, 981, 987, 987, 993, 993, 1001, 1001, 1006, 1006, 1008, 1008, 1017, 1017, 1066, 1066, 1066, 1066, 1084, 1084, 1085, 1085, 1135, 1135, 1151, 1151, 1156, 1156, 1174, 1174, 1182, 1182, 1185, 1185, 1203, 1203, 1208, 1208], "A": [-29, -29, -29, -29, 69, 69, 69, 69, 84, 84, 84, 84, 86, 86, 86, 86, 116, 116, 116, 116, 124, 124, 124, 124, 134, 134, 134, 134, 168, 168, 168, 168, 168, 168, 168, 168, 193, 193, 193, 193, 214, 214, 214, 214, 224, 224, 224, 224, 229, 229, 229, 229, 246, 246, 246, 246, 258, 258, 258, 258, 283, 283, 283, 283, 287, 287, 287, 287, 303, 303, 303, 303, 312, 312, 312, 312, 323, 323, 323, 323, 379, 379, 379, 379, 380, 380, 380, 380, 389, 389, 389, 389, 393, 393, 393, 393, 412, 412, 412, 412, 428, 428, 428, 428, 455, 455, 455, 455, 461, 461, 461, 461, 467, 467, 467, 467, 471, 471, 471, 471, 499, 499, 499, 499, 504, 504, 504, 504, 540, 540, 540, 540, 616, 616, 616, 616, 681, 681, 681, 681, 720, 720, 720, 720, 759, 759, 759, 759, 761, 761, 761, 761, 977, 977, 977, 977, 994, 994, 994, 994, 997, 997, 997, 997, 1015, 1015, 1015, 1015, 1066, 1066, 1066, 1066, 1085, 1085, 1085, 1085, 1141, 1141, 1141, 1141, 1162, 1162, 1162, 1162, 1194, 1194, 1194, 1194, 1200, 1200, 1200, 1200]}, "dispersion_cm-1": {"(ζ, 0, 0)": {"ζ = 0": [-80, -76, -68, -48, 0, 0, 0, 22, 22, 39, 39, 39, 41, 63, 73, 81, 96, 96, 96, 98, "…", 1176, 1187, 1187, 1198, 1207, 1293], "ζ = 1/4*": [-73, -71, -61, -56, 21, 27, 49, 60, 63, 65, 67, 68, 74, 75, 80, "…", 1184, 1196, 1202, 1205, 1271], "ζ = 1/2": [-59, -59, -59, -59, 58, 58, 58, 58, 72, 72, 78, 78, 90, 90, 96, 96, 104, 104, 111, 111, 112, 112, 127, 127, 129, 129, 133, 133, 142, 142, "…", 1166, 1166, 1171, 1171, 1178, 1178, 1199, 1199, 1233, 1233]}, "(ζ, ζ, 0)": {"ζ = 0": [-80, -76, -68, -48, 0, 0, 0, 22, 22, 39, 39, 39, 41, 63, 73, 81, 96, 96, 96, 98, "…", 1176, 1187, 1187, 1198, 1207, 1293], "ζ = 1/4*": [-67, -63, -51, -47, 38, 46, 56, 56, 70, 73, 75, 76, 81, 83, 88, "…", 1194, 1196, 1198, 1199, 1255], "ζ = 1/2": [-30, -30, 18, 18, 36, 36, 78, 78, 80, 80, 88, 88, 90, 90, 94, 94, 108, 108, 111, 111, 124, 124, 132, 132, 135, 135, 140, 140, 160, 160, "…", 1174, 1174, 1182, 1182, 1185, 1185, 1203, 1203, 1208, 1208]}, "(0, 0, ζ)": {"ζ = 0": [-80, -76, -68, -48, 0, 0, 0, 22, 22, 39, 39, 39, 39, 63, 73, 81, 96, 96, 96, 100, 102, "…", 1168, 1176, 1176, 1187, 1187, 1290, 1293], "ζ = 1/4*": [-85, -85, -59, -49, -32, -32, -11, -11, 40, 40, 43, 52, 52, 78, 79, 84, 96, 98, 98, 100, "…", 1167, 1178, 1178, 1186, 1186, 1291, 1293], "ζ = 1/2": [-89, -89, -52, -52, -32, -32, -32, -32, 47, 47, 47, 47, 76, 76, 88, 88, 98, 98, 101, 101, 101, 101, 104, 104, 104, 104, 120, 120, 127, 127, 127, 127, 163, 163, 193, 193, 193, 193, 204, 204, "…", 1139, 1139, 1139, 1139, 1153, 1153, 1166, 1166, 1182, 1182, 1182, 1182, 1293, 1293]}}, "density_of_states": {"bin_width_cm-1": 100, "percent_of_modes": [7, 12, 14, 15, 15, 5, 4, 6, 0, 5, 8, 7, 1], "percent_imaginary": 2.2}, "mean_frequency_cm-1": null, "zero_point_energy_meV_per_atom": null, "vibrational_entropy_J_per_K_mol_atoms": null, "isochoric_heat_capacity_J_per_K_mol_atoms": null}, "ground_state": {"method": "r²SCAN+U", "program": "our DFT code", "energy_above_hull_meV_per_atom": 70, "magnetic_order": "antiferromagnetic", "kind_of_order_is_decided_in_this_method": false}, "notes_on_the_results": {"notes": ["There are imaginary modes at 6 of the 6 wavevectors that were calculated. The lowest calculated mode is 89i cm⁻¹ at Z. It has 95% of its kinetic energy on O. O moves furthest. So the crystal would distort at 0 K, unless zero-point motion prevents it. Heat can make such a structure stable, which harmonic phonons can't show.", "The optical frequencies at Γ are without the shift of the longitudinal modes, which takes none above the highest.", "The sums over the modes don't count as values, since they need every mode to be real. With every imaginary mode, which is 2.2% of all, taken as a real one of the same size, the sums over the zone give a mean frequency of 500 cm⁻¹, a zero-point energy of 92.9 meV per atom, and at 298 K an entropy of 16.5 and a heat capacity of 16.1 J/(K·mol of atoms). The lowest gap in the spectrum runs from 797 to 946 cm⁻¹.", "The forces are those of its calculated antiferromagnetic order at 0 K.", "The remaining notes are on the crystal's structure and ground state.", "The magnetic order is undecided, since the lowest states are too close to rank with confidence.", "The gap depends on the order: in r²SCAN+U and on the same k-points, another state, with a net moment of 2.5 μB per formula unit, has a gap that is 0.07 eV narrower."]}, "run_times": {"this_property": ["Our DFT code, r²SCAN+U single point, 113 runs (spin-polarised): from 33 s (64 atoms, 32 k-points) to 6.6 min (128 atoms, 16 k-points) on 16 vCPUs, summing to 5.7 h.", "Our DFT code, PBEsol+U single point (64 atoms, 16 k-points, spin-polarised): 41 s on 4 vCPUs (Intel Xeon).", "Our DFT code, PBEsol+U single point (64 atoms, 75 k-points, spin-polarised): 21 s on 16 vCPUs (AMD EPYC).", "Our DFT code, PBEsol+U relaxation (64 atoms, 16 k-points, spin-polarised, 6 steps): 27 s on 16 vCPUs (AMD EPYC).", "Our DFT code, PBEsol+U single point with band energies, 2 runs (64 atoms, 75 k-points, spin-polarised): 61 s (bands at 3 k-points) and 91 s (bands at 15 k-points) on 16 vCPUs (Intel Xeon).", "Our DFT code, PBEsol+U DFPT permittivity and Born charges with their ground state (64 atoms, 16 k-points, further k-points of its own for the field's response, spin-polarised): 60 s on 16 vCPUs (AMD EPYC).", "phonopy, phonon spectrum and thermal properties from given force constants (64 atoms): 14 s on 4 vCPUs (AMD EPYC).", "phonopy, phonon density of states from given force constants (64 atoms): 4 s on 4 vCPUs (AMD EPYC).", "phonopy, phonon dispersion from given force constants (64 atoms): 3 s on 4 vCPUs (AMD EPYC).", "Together these used 92 vCPU-hours."]}}